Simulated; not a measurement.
{"formula": "CdZn4Te5", "space_group": "P3m1", "property": "electronic permittivity and Born charges", "method": {"name": "HSE06 perturbation theory, with the ions held, on the structure from r²SCAN+rVV10", "program": "dft", "known_error": "In our tests of HSE06 on 19 crystals without moments, the electronic permittivity was typically 2% from the measured one, and at worst 35% too low."}, "notes": ["Those differ slightly, which adds to the error of any difference between the runs, and can by itself fail a check.", "The indices and the reflectance, at normal incidence, hold well below the gap and above the vibrations, and the polarisability is by Clausius and Mossotti's relation. A single permittivity is a mean over directions, and the single index and the reflectance follow from the mean electronic permittivity. The principal indices are listed lowest first, and the birefringence is their spread.", "Tensors have x along a and y in the plane of a and b, and a Born tensor is that of the atom at its site's listed position, with a row for each direction of the field. An element's sites are numbered in the structure's order.", "The structure's stability wasn't tested in HSE06.", "The values leave out spin–orbit coupling.", "The remaining notes are on the crystal's structure and ground state.", "The gap in r²SCAN+rVV10 is typically 20 to 30% too narrow, by our tests.", "With spin–orbit coupling a gap in r²SCAN+rVV10 is usually too narrow, so it needn't be nearer the real one than the gap without."], "caution": "Some of these results are doubtful; see the notes after them.", "structure": {"cell": {"a": 4.34, "c": 35.983}, "sites": [["Cd", "1a", 0, 0, 0], ["Cd", "1a", 0, 0, 0.2073], ["Zn", "1a", 0, 0, 0.4069], ["Zn", "1a", 0, 0, 0.602], ["Zn", "1a", 0, 0, 0.7971], ["Zn", "1b", "1/3", "2/3", 0.1017], ["Zn", "1b", "1/3", "2/3", 0.3093], ["Zn", "1b", "1/3", "2/3", 0.5044], ["Zn", "1b", "1/3", "2/3", 0.6995], ["Zn", "1b", "1/3", "2/3", 0.8944], ["Te", "1a", 0, 0, 0.0779], ["Te", "1a", 0, 0, 0.2852], ["Te", "1a", 0, 0, 0.4802], ["Te", "1a", 0, 0, 0.6754], ["Te", "1a", 0, 0, 0.8705], ["Te", "1b", "1/3", "2/3", 0.1748], ["Te", "1b", "1/3", "2/3", 0.3827], ["Te", "1b", "1/3", "2/3", 0.5778], ["Te", "1b", "1/3", "2/3", 0.7729], ["Te", "1b", "1/3", "2/3", 0.9675]], "relaxed_in": "r²SCAN+rVV10", "starting_structure": "a calculated one from the Alexandria database"}, "values": {"electronic_permittivity": 7.17, "refractive_index": 2.68, "principal_refractive_indices": [2.663, 2.663, 2.707], "birefringence": 0.044, "reflectance_below_the_gap": 0.208, "electronic_polarisability_Å3_per_formula_unit": 47.1, "electronic_permittivity_tensor": [[7.09, 0, 0], [0, 7.09, 0], [0, 0, 7.33]], "born_charges_e": [{"site": "Cd1", "mean": 2.03, "tensor": [[1.93, 0, 0], [0, 1.93, 0], [0, 0, 2.25]]}, {"site": "Cd2", "mean": 2.04, "tensor": [[1.93, 0, 0], [0, 1.93, 0], [0, 0, 2.25]]}, {"site": "Zn1", "mean": 2.01, "tensor": [[1.98, 0, 0], [0, 1.98, 0], [0, 0, 2.07]]}, {"site": "Zn2", "mean": 2.01, "tensor": [[1.98, 0, 0], [0, 1.98, 0], [0, 0, 2.07]]}, {"site": "Zn3", "mean": 2.0, "tensor": [[1.98, 0, 0], [0, 1.98, 0], [0, 0, 2.06]]}, {"site": "Zn4", "mean": 2.01, "tensor": [[1.98, 0, 0], [0, 1.98, 0], [0, 0, 2.08]]}, {"site": "Zn5", "mean": 2.01, "tensor": [[2.0, 0, 0], [0, 2.0, 0], [0, 0, 2.01]]}, {"site": "Zn6", "mean": 2.01, "tensor": [[1.98, 0, 0], [0, 1.98, 0], [0, 0, 2.07]]}, {"site": "Zn7", "mean": 2.01, "tensor": [[1.98, 0, 0], [0, 1.98, 0], [0, 0, 2.07]]}, {"site": "Zn8", "mean": 2.02, "tensor": [[1.95, 0, 0], [0, 1.95, 0], [0, 0, 2.14]]}, {"site": "Te1", "mean": -2.0, "tensor": [[-2.02, 0, 0], [0, -2.02, 0], [0, 0, -1.95]]}, {"site": "Te2", "mean": -2.0, "tensor": [[-2.01, 0, 0], [0, -2.01, 0], [0, 0, -1.99]]}, {"site": "Te3", "mean": -2.01, "tensor": [[-1.98, 0, 0], [0, -1.98, 0], [0, 0, -2.06]]}, {"site": "Te4", "mean": -2.01, "tensor": [[-1.98, 0, 0], [0, -1.98, 0], [0, 0, -2.07]]}, {"site": "Te5", "mean": -2.01, "tensor": [[-2.0, 0, 0], [0, -2.0, 0], [0, 0, -2.03]]}, {"site": "Te6", "mean": -2.05, "tensor": [[-1.88, 0, 0], [0, -1.88, 0], [0, 0, -2.38]]}, {"site": "Te7", "mean": -2.01, "tensor": [[-1.99, 0, 0], [0, -1.99, 0], [0, 0, -2.07]]}, {"site": "Te8", "mean": -2.01, "tensor": [[-1.98, 0, 0], [0, -1.98, 0], [0, 0, -2.07]]}, {"site": "Te9", "mean": -2.01, "tensor": [[-1.98, 0, 0], [0, -1.98, 0], [0, 0, -2.07]]}, {"site": "Te10", "mean": -2.04, "tensor": [[-1.87, 0, 0], [0, -1.87, 0], [0, 0, -2.37]]}]}, "ground_state": {"method": "r²SCAN+rVV10", "program": "dft", "energy_above_hull_meV_per_atom": 18, "magnetic_order": "none"}, "notes_on_the_results": {"notes": ["The field's first k-mesh was too coarse, so HSE06's response is from a finer one.", "Where the gap without exact exchange is narrow or closed, as it is here, HSE06's electronic permittivity can be far off.", "The remaining notes are on the crystal's structure and ground state.", "The ground state's band edges weren't searched for again with spin–orbit coupling, so its gap with that may be too wide."]}, "run_times": {"this_property": ["HSE06 single point (20 atoms, 25 k-points): 99 s on 16 vCPUs (AMD EPYC).", "HSE06 DFPT permittivity and Born charges with their ground state (20 atoms, 25 k-points): 17 min on 32 vCPUs (AMD EPYC).", "r²SCAN DFPT permittivity and Born charges with their ground state (20 atoms, 25 k-points): 3.0 min on 16 vCPUs (AMD EPYC).", "r²SCAN DFPT permittivity and Born charges with their ground state (20 atoms, 49 k-points, 242-point k-mesh for the density and further k-points of its own for the field's response): 10 s on one H100 GPU.", "HSE06 DFPT permittivity and Born charges with their ground state (20 atoms, 64 k-points, further k-points of its own for the field's response): 19 min on 32 vCPUs (AMD EPYC).", "Together these used 20 vCPU-hours and 10 s of an H100."]}}